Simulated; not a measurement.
{"series": "On HfF₄(100), one Hf atom takes one NH₂ after another", "what_changes": "their number", "about": "These values are gathered from the members' own records, and the series may have further members that aren't given here. A pair of members is compared in the methods that have both. The methods disagree on it if two put it in opposite orders, each by more than any stated margin, and it's otherwise too close to tell if one is within that margin. Signs are counted likewise. A percentage is null where the mean size is within the margin. Agreement between methods doesn't show that they're right.", "quantities": [{"quantity": "the energy to take up the last ligand from its acid, in eV", "methods_and_checks": ["A model of a step in thermal atomic layer etching. Materials and reagents are varied systematically, so this pair needn't be a known or workable etch. Each value is the energy of its equation's right side less the left, so a large positive one is a very unfavourable step. What isn't in square brackets is a gas. Each gas is the one written molecule, though some would condense or form dimers, as those of Al and Ga do strongly. Plane-wave PAW DFT, with no zero-point terms. Learned potentials proposed the structures, r²SCAN+rVV10 converged them, and any other method is a single point on those. RPBE has no dispersion term, so can put a state that dispersion binds, as it does a large adsorbed molecule, far too high. This sort missed our check against the temperatures at which chlorosilanes and TiCl₄ begin to etch fluoride powders, which tests only an order. Over 17 cases, the energy of an atom's whole removal from one flat face in r²SCAN+rVV10 put 28 of 38 like pairs (74%) in the measured order, where the mark was 75% and chance gives 50%. Those cases rest on seven slabs, and no other ligand or sort of surface was tested. With two or more ligands on the atom, one search alone can miss a far lower form. "], "members": [{"member": "1", "note": "[surface] + NH₃ → [Hf with 1 NH₂] + HF.", "r²SCAN+rVV10": 0.76, "HSE06-D3(BJ)": 0.65, "rev-vdW-DF2": 0.71, "RPBE": 0.85, "ωB97M-V": 0.7}, {"member": "2", "note": "[Hf with 1 NH₂] + NH₃ → [Hf with 2 NH₂] + HF.", "r²SCAN+rVV10": 0.83, "HSE06-D3(BJ)": 0.72, "rev-vdW-DF2": 0.79, "RPBE": 0.91, "ωB97M-V": 0.79}, {"member": "3", "note": "[Hf with 2 NH₂] + NH₃ → [Hf with 3 NH₂] + HF.", "r²SCAN+rVV10": 0.98, "HSE06-D3(BJ)": 0.9, "rev-vdW-DF2": 0.95, "RPBE": 1.11, "ωB97M-V": 0.92}, {"member": "4", "note": "[Hf with 3 NH₂] + NH₃ → [Hf with 4 NH₂] + HF.", "r²SCAN+rVV10": 1.23, "HSE06-D3(BJ)": 1.12, "rev-vdW-DF2": 1.18, "RPBE": 1.45, "ωB97M-V": 1.17}], "agreement": {"margin": 0.03, "all methods but RPBE": {"on_each_member's_sign": {"agree": 4, "disagree": 0}, "on_each_pair's_order": {"agree": 6, "disagree": 0}}, "all methods": {"on_each_member's_sign": {"agree": 4, "disagree": 0}, "on_each_pair's_order": {"agree": 6, "disagree": 0}}, "HSE06-D3(BJ) against r²SCAN+rVV10": {"on_each_member's_sign": {"agree": 4, "disagree": 0}, "on_each_pair's_order": {"agree": 6, "disagree": 0}, "mean_difference": -0.102, "mean_absolute_difference_as_percent_of_the_mean_size": 10.8, "mean_absolute_difference_in_changes_between_members_as_percent_of_their_mean_size": 5.8}, "rev-vdW-DF2 against r²SCAN+rVV10": {"on_each_member's_sign": {"agree": 4, "disagree": 0}, "on_each_pair's_order": {"agree": 6, "disagree": 0}, "mean_difference": -0.0425, "mean_absolute_difference_as_percent_of_the_mean_size": 4.5, "mean_absolute_difference_in_changes_between_members_as_percent_of_their_mean_size": 4.5}, "ωB97M-V against r²SCAN+rVV10": {"on_each_member's_sign": {"agree": 4, "disagree": 0}, "on_each_pair's_order": {"agree": 6, "disagree": 0}, "mean_difference": -0.055, "mean_absolute_difference_as_percent_of_the_mean_size": 5.8, "mean_absolute_difference_in_changes_between_members_as_percent_of_their_mean_size": 3.8}, "RPBE against r²SCAN+rVV10": {"on_each_member's_sign": {"agree": 4, "disagree": 0}, "on_each_pair's_order": {"agree": 6, "disagree": 0}, "mean_difference": 0.13, "mean_absolute_difference_as_percent_of_the_mean_size": 13.7, "mean_absolute_difference_in_changes_between_members_as_percent_of_their_mean_size": 29.5}}}, {"quantity": "the energy for the atom to leave with its ligands, in eV", "methods_and_checks": ["A model of a step in thermal atomic layer etching. Materials and reagents are varied systematically, so this pair needn't be a known or workable etch. Each value is the energy of its equation's right side less the left, so a large positive one is a very unfavourable step. What isn't in square brackets is a gas. Each gas is the one written molecule, though some would condense or form dimers, as those of Al and Ga do strongly. Plane-wave PAW DFT, with no zero-point terms. Learned potentials proposed the structures, r²SCAN+rVV10 converged them, and any other method is a single point on those. RPBE has no dispersion term, so can put a state that dispersion binds, as it does a large adsorbed molecule, far too high. This sort missed our check against the temperatures at which chlorosilanes and TiCl₄ begin to etch fluoride powders, which tests only an order. Over 17 cases, the energy of an atom's whole removal from one flat face in r²SCAN+rVV10 put 28 of 38 like pairs (74%) in the measured order, where the mark was 75% and chance gives 50%. Those cases rest on seven slabs, and no other ligand or sort of surface was tested. With two or more ligands on the atom, one search alone can miss a far lower form. "], "members": [{"member": "1", "note": "[Hf with 1 NH₂] → [vacancy] + HfF₃(NH₂).", "r²SCAN+rVV10": 4.07, "HSE06-D3(BJ)": 3.69, "rev-vdW-DF2": 3.13, "RPBE": 1.15, "ωB97M-V": 4.12}, {"member": "2", "note": "[Hf with 2 NH₂] → [vacancy] + HfF₂(NH₂)₂.", "r²SCAN+rVV10": 4.46, "HSE06-D3(BJ)": 4.12, "rev-vdW-DF2": 3.53, "RPBE": 1.45, "ωB97M-V": 4.51}, {"member": "3", "note": "[Hf with 3 NH₂] → [vacancy] + HfF(NH₂)₃.", "r²SCAN+rVV10": 4.74, "HSE06-D3(BJ)": 4.41, "rev-vdW-DF2": 3.8, "RPBE": 1.61, "ωB97M-V": 4.8}, {"member": "4", "note": "[Hf with 4 NH₂] → [vacancy] + Hf(NH₂)₄.", "r²SCAN+rVV10": 4.88, "HSE06-D3(BJ)": 4.57, "rev-vdW-DF2": 3.94, "RPBE": 1.51, "ωB97M-V": 4.93}], "agreement": {"margin": 0.03, "all methods but RPBE": {"on_each_member's_sign": {"agree": 4, "disagree": 0}, "on_each_pair's_order": {"agree": 6, "disagree": 0}}, "all methods": {"on_each_member's_sign": {"agree": 4, "disagree": 0}, "on_each_pair's_order": {"agree": 5, "disagree": 1}}, "HSE06-D3(BJ) against r²SCAN+rVV10": {"on_each_member's_sign": {"agree": 4, "disagree": 0}, "on_each_pair's_order": {"agree": 6, "disagree": 0}, "mean_difference": -0.34, "mean_absolute_difference_as_percent_of_the_mean_size": 7.5, "mean_absolute_difference_in_changes_between_members_as_percent_of_their_mean_size": 8.1}, "rev-vdW-DF2 against r²SCAN+rVV10": {"on_each_member's_sign": {"agree": 4, "disagree": 0}, "on_each_pair's_order": {"agree": 6, "disagree": 0}, "mean_difference": -0.938, "mean_absolute_difference_as_percent_of_the_mean_size": 20.7, "mean_absolute_difference_in_changes_between_members_as_percent_of_their_mean_size": 1.1}, "ωB97M-V against r²SCAN+rVV10": {"on_each_member's_sign": {"agree": 4, "disagree": 0}, "on_each_pair's_order": {"agree": 6, "disagree": 0}, "mean_difference": 0.0525, "mean_absolute_difference_as_percent_of_the_mean_size": 1.2, "mean_absolute_difference_in_changes_between_members_as_percent_of_their_mean_size": 1.1}, "RPBE against r²SCAN+rVV10": {"on_each_member's_sign": {"agree": 4, "disagree": 0}, "on_each_pair's_order": {"agree": 5, "disagree": 1}, "mean_difference": -3.11, "mean_absolute_difference_as_percent_of_the_mean_size": 68.5, "mean_absolute_difference_in_changes_between_members_as_percent_of_their_mean_size": 54.2}}}, {"quantity": "the energy of the whole removal from this site, in eV", "methods_and_checks": ["A model of a step in thermal atomic layer etching. Materials and reagents are varied systematically, so this pair needn't be a known or workable etch. Each value is the energy of its equation's right side less the left, so a large positive one is a very unfavourable step. What isn't in square brackets is a gas. Each gas is the one written molecule, though some would condense or form dimers, as those of Al and Ga do strongly. Plane-wave PAW DFT, with no zero-point terms. Learned potentials proposed the structures, r²SCAN+rVV10 converged them, and any other method is a single point on those. RPBE has no dispersion term, so can put a state that dispersion binds, as it does a large adsorbed molecule, far too high. This sort missed our check against the temperatures at which chlorosilanes and TiCl₄ begin to etch fluoride powders, which tests only an order. Over 17 cases, the energy of an atom's whole removal from one flat face in r²SCAN+rVV10 put 28 of 38 like pairs (74%) in the measured order, where the mark was 75% and chance gives 50%. Those cases rest on seven slabs, and no other ligand or sort of surface was tested. With two or more ligands on the atom, one search alone can miss a far lower form. "], "members": [{"member": "1", "note": "[surface] + NH₃ → [vacancy] + HfF₃(NH₂) + HF.", "r²SCAN+rVV10": 4.84, "HSE06-D3(BJ)": 4.34, "rev-vdW-DF2": 3.84, "RPBE": 1.99, "ωB97M-V": 4.82}, {"member": "2", "note": "[surface] + 2 NH₃ → [vacancy] + HfF₂(NH₂)₂ + 2 HF.", "r²SCAN+rVV10": 6.06, "HSE06-D3(BJ)": 5.48, "rev-vdW-DF2": 5.02, "RPBE": 3.21, "ωB97M-V": 6.0}, {"member": "3", "note": "[surface] + 3 NH₃ → [vacancy] + HfF(NH₂)₃ + 3 HF.", "r²SCAN+rVV10": 7.33, "HSE06-D3(BJ)": 6.67, "rev-vdW-DF2": 6.24, "RPBE": 4.47, "ωB97M-V": 7.21}, {"member": "4", "note": "[surface] + 4 NH₃ → [vacancy] + Hf(NH₂)₄ + 4 HF.", "r²SCAN+rVV10": 8.69, "HSE06-D3(BJ)": 7.96, "rev-vdW-DF2": 7.56, "RPBE": 5.83, "ωB97M-V": 8.52}], "agreement": {"margin": 0.03, "all methods but RPBE": {"on_each_member's_sign": {"agree": 4, "disagree": 0}, "on_each_pair's_order": {"agree": 6, "disagree": 0}}, "all methods": {"on_each_member's_sign": {"agree": 4, "disagree": 0}, "on_each_pair's_order": {"agree": 6, "disagree": 0}}, "HSE06-D3(BJ) against r²SCAN+rVV10": {"on_each_member's_sign": {"agree": 4, "disagree": 0}, "on_each_pair's_order": {"agree": 6, "disagree": 0}, "mean_difference": -0.617, "mean_absolute_difference_as_percent_of_the_mean_size": 9.2, "mean_absolute_difference_in_changes_between_members_as_percent_of_their_mean_size": 6.0}, "rev-vdW-DF2 against r²SCAN+rVV10": {"on_each_member's_sign": {"agree": 4, "disagree": 0}, "on_each_pair's_order": {"agree": 6, "disagree": 0}, "mean_difference": -1.06, "mean_absolute_difference_as_percent_of_the_mean_size": 15.8, "mean_absolute_difference_in_changes_between_members_as_percent_of_their_mean_size": 3.4}, "ωB97M-V against r²SCAN+rVV10": {"on_each_member's_sign": {"agree": 4, "disagree": 0}, "on_each_pair's_order": {"agree": 6, "disagree": 0}, "mean_difference": -0.0925, "mean_absolute_difference_as_percent_of_the_mean_size": 1.4, "mean_absolute_difference_in_changes_between_members_as_percent_of_their_mean_size": 4.0}, "RPBE against r²SCAN+rVV10": {"on_each_member's_sign": {"agree": 4, "disagree": 0}, "on_each_pair's_order": {"agree": 6, "disagree": 0}, "mean_difference": -2.85, "mean_absolute_difference_as_percent_of_the_mean_size": 42.4, "mean_absolute_difference_in_changes_between_members_as_percent_of_their_mean_size": 0.3}}}, {"quantity": "the energy of the whole removal from the bulk crystal, in eV", "methods_and_checks": ["A model of a step in thermal atomic layer etching. Materials and reagents are varied systematically, so this pair needn't be a known or workable etch. Each value is the energy of its equation's right side less the left, so a large positive one is a very unfavourable step. What isn't in square brackets is a gas. Each gas is the one written molecule, though some would condense or form dimers, as those of Al and Ga do strongly. Plane-wave PAW DFT, with no zero-point terms. Learned potentials proposed the structures, r²SCAN+rVV10 converged them, and any other method is a single point on those. RPBE has no dispersion term, so can put a state that dispersion binds, as it does a large adsorbed molecule, far too high. This sort missed our check against the temperatures at which chlorosilanes and TiCl₄ begin to etch fluoride powders, which tests only an order. Over 17 cases, the energy of an atom's whole removal from one flat face in r²SCAN+rVV10 put 28 of 38 like pairs (74%) in the measured order, where the mark was 75% and chance gives 50%. Those cases rest on seven slabs, and no other ligand or sort of surface was tested. With two or more ligands on the atom, one search alone can miss a far lower form. "], "members": [{"member": "1", "note": "[Hf's share of the crystal] + NH₃ → HfF₃(NH₂) + HF.", "r²SCAN+rVV10": 3.92, "HSE06-D3(BJ)": 3.49, "rev-vdW-DF2": 3.12, "RPBE": 1.67, "ωB97M-V": 3.91}, {"member": "2", "note": "[Hf's share of the crystal] + 2 NH₃ → HfF₂(NH₂)₂ + 2 HF.", "r²SCAN+rVV10": 5.14, "HSE06-D3(BJ)": 4.64, "rev-vdW-DF2": 4.3, "RPBE": 2.89, "ωB97M-V": 5.08}, {"member": "3", "note": "[Hf's share of the crystal] + 3 NH₃ → HfF(NH₂)₃ + 3 HF.", "r²SCAN+rVV10": 6.41, "HSE06-D3(BJ)": 5.83, "rev-vdW-DF2": 5.52, "RPBE": 4.15, "ωB97M-V": 6.3}, {"member": "4", "note": "[Hf's share of the crystal] + 4 NH₃ → Hf(NH₂)₄ + 4 HF.", "r²SCAN+rVV10": 7.77, "HSE06-D3(BJ)": 7.11, "rev-vdW-DF2": 6.84, "RPBE": 5.51, "ωB97M-V": 7.6}], "agreement": {"margin": 0.03, "all methods but RPBE": {"on_each_member's_sign": {"agree": 4, "disagree": 0}, "on_each_pair's_order": {"agree": 6, "disagree": 0}}, "all methods": {"on_each_member's_sign": {"agree": 4, "disagree": 0}, "on_each_pair's_order": {"agree": 6, "disagree": 0}}, "HSE06-D3(BJ) against r²SCAN+rVV10": {"on_each_member's_sign": {"agree": 4, "disagree": 0}, "on_each_pair's_order": {"agree": 6, "disagree": 0}, "mean_difference": -0.542, "mean_absolute_difference_as_percent_of_the_mean_size": 9.3, "mean_absolute_difference_in_changes_between_members_as_percent_of_their_mean_size": 6.0}, "rev-vdW-DF2 against r²SCAN+rVV10": {"on_each_member's_sign": {"agree": 4, "disagree": 0}, "on_each_pair's_order": {"agree": 6, "disagree": 0}, "mean_difference": -0.865, "mean_absolute_difference_as_percent_of_the_mean_size": 14.9, "mean_absolute_difference_in_changes_between_members_as_percent_of_their_mean_size": 3.4}, "ωB97M-V against r²SCAN+rVV10": {"on_each_member's_sign": {"agree": 4, "disagree": 0}, "on_each_pair's_order": {"agree": 6, "disagree": 0}, "mean_difference": -0.0875, "mean_absolute_difference_as_percent_of_the_mean_size": 1.5, "mean_absolute_difference_in_changes_between_members_as_percent_of_their_mean_size": 4.1}, "RPBE against r²SCAN+rVV10": {"on_each_member's_sign": {"agree": 4, "disagree": 0}, "on_each_pair's_order": {"agree": 6, "disagree": 0}, "mean_difference": -2.25, "mean_absolute_difference_as_percent_of_the_mean_size": 38.8, "mean_absolute_difference_in_changes_between_members_as_percent_of_their_mean_size": 0.3}}}]}